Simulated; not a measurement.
{"formula": "MgHgSe2", "space_group": "Pna2_1", "property": "electric field gradients and quadrupole couplings", "method": {"name": "r²SCAN+rVV10", "program": "dft", "known_error": "These runs use's own PAW data, which differ from the ground state's."}, "notes": ["The gradients are for atoms at rest. Vzz is the tensor's principal value of largest size. A coupling is the size of eQVzz/h, for the isotope's tabulated quadrupole moment Q (Stone, IAEA, INDC(NDS)-0833, 2021). A site's number counts its element's sites in the structure's order.", "Spin–orbit coupling is left out, which can move the gradients at and beside Hg. In our tests it moved some heavy elements' by next to nothing, and Bi's in Bi₂Se₃ by over half.", "We haven't compared a gradient at Hg with measurement, so the known error doesn't cover it.", "The remaining notes are on the crystal's structure and ground state.", "The gap in r²SCAN+rVV10 is typically 20 to 30% too narrow, by our tests."], "caution": "Some of these results are doubtful; see the notes after them.", "values": {"sites": {"Mg": {"Vzz_1e21_V_per_m2": -0.113, "asymmetry": 0.99, "isotope": "25Mg", "quadrupole_coupling_size_MHz": 0.541, "highest_NQR_line_MHz": 0.143}, "Hg": {"Vzz_1e21_V_per_m2": 0.98, "asymmetry": 0.67, "Vzz_axis": "at 35° to its shortest bond (to Se)", "isotope": "201Hg", "quadrupole_coupling_size_MHz": 9.14, "highest_NQR_line_MHz": 4.9}, "Se1": {"Vzz_1e21_V_per_m2": -12.8, "asymmetry": 0.8}, "Se2": {"Vzz_1e21_V_per_m2": -13.1, "asymmetry": 0.86}}}, "structure": {"cell": {"a": 7.405, "b": 8.5, "c": 6.979}, "sites": [["Mg", "4a", 0.084, 0.1243, 0], ["Hg", "4a", 0.0863, 0.6238, 0.0024], ["Se", "4a", 0.0766, 0.119, 0.3673], ["Se", "4a", 0.0884, 0.6323, 0.3841]], "relaxed_in": "r²SCAN+rVV10", "starting_structure": "a calculated one from the Alexandria database"}, "ground_state": {"method": "r²SCAN+rVV10", "program": "dft", "energy_above_hull_meV_per_atom": 37, "magnetic_order": "none"}, "notes_on_the_results": {"notes": ["Where the asymmetry is near 1, Vzz's sign and axis say little."]}, "run_times": {"this_property": ["r²SCAN+rVV10 single point with electric field gradients (16 atoms, 96 k-points): 92 s on 4 vCPUs (Intel Xeon)."]}}